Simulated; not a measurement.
{"formula": "TlSn2VBr8", "space_group": "P-1", "property": "relaxed structure and formation energy", "method": {"name": "r²SCAN+U+rVV10 (U = 1 eV on V)", "program": "our DFT code", "known_error": "On oxides and halides with a U in our tests, it missed measured formation enthalpies by 0.03 eV per atom and volumes by 2% on average. Its competing phases and elements may have used any of our builds. Put on one zero, their energies agreed within 0.13 meV per atom in nine of ten, but about one magnetic run in fifty ended in another state."}, "notes": ["A learned potential took the relaxation's first steps, and DFT finished it. No distortion of lower symmetry was looked for, except any that an order of spins or orbitals brings, so the crystal may be unstable against one.", "The values with spin–orbit coupling rest on a further run, with no atom moved and the spins started along c. All the others leave it out. In our tests on six compounds, our DFT code and VASP differed by 0.01 eV per atom on average in the coupling's effect on the formation energy.", "The hull is built from a list of measured and predicted phases of these elements, in the same method. Most of those were relaxed by a learned potential and then loosely by DFT, which in a few left the potential's cell as it was.", "The energies of the metals with a U, and of O₂, F₂ and Cl₂, each have a shift that is fitted to measured formation enthalpies.", "A label such as Br1 counts that element's sites, in the structure's order.", "Our list of phases has no other structure of this formula, so none was compared.", "In our tests on five chlorides and bromides, the gap in r²SCAN with a U was up to 1.5 eV too narrow.", "r²SCAN+U+rVV10 can choose the wrong magnetic order, or give one to a crystal that really has none."], "caution": "Some of these results are doubtful; see the notes after them.", "structure": {"cell": {"a": 6.843, "b": 6.844, "c": 8.543, "alpha": 89.9, "beta": 71.5, "gamma": 98.01}, "sites": [["Tl", "1a", 0, 0, 0], ["Sn", "2i", 0.3534, 0.4466, 0.2681], ["V", "1b", 0, 0, 0.5], ["Br", "2i", 0.103, 0.7054, 0.6134], ["Br", "2i", 0.2238, 0.2184, 0.6331], ["Br", "2i", 0.2513, 0.5506, -0.0048], ["Br", "2i", 0.3262, 0.0371, 0.2288]], "relaxed_in": "r²SCAN+U+rVV10 (U = 1 eV on V)", "before_relaxation": {"source": "a calculated one from the Alexandria database", "space_group": "P-1", "cell": {"a": 6.576, "b": 7.797, "c": 8.94, "alpha": 77.35, "beta": 74.22, "gamma": 87.28}, "sites": [["Tl", "1a", 0, 0, 0], ["Sn", "2i", 0.4586, 0.3816, 0.2634], ["V", "1b", 0, 0, 0.5], ["Br", "2i", 0.1822, 0.7123, 0.5946], ["Br", "2i", 0.1988, 0.1741, 0.6197], ["Br", "2i", 0.2458, 0.6182, 0.0251], ["Br", "2i", 0.3066, 0.0656, 0.2364]]}}, "values": {"formation_energy_eV_per_atom": -0.897, "energy_above_hull_meV_per_atom": 54, "band_gap_eV": 1.09, "gap_is_direct": false, "least_direct_gap_eV": 1.11, "density_g_per_cm3": 5.01, "volume_Å3_per_atom": 31.27, "magnetic_order": "ferromagnetic", "kind_of_order_is_decided_in_this_method": false, "net_moment_μB_per_formula_unit": 2.0, "formation_energy_with_spin_orbit_eV_per_atom": -0.875, "band_gap_with_spin_orbit_eV": 1.07, "dimensions_of_bonding": 3, "is_polar": false, "nearest_neighbours_Å": {"V–Br": 2.51, "Sn–Br": 2.76, "Tl–Br": 3.27}, "neighbours": {"Tl": "10 Br at 3.27 to 3.91 Å [2 more Br at 4.44 Å]", "Sn": "5 Br at 2.76 to 3.28 Å [1 more Br at 3.53 Å]", "V": "6 Br (2 at 2.51, 2 at 2.52 and 2 at 2.64 Å) [VBr₆ octahedron, angles 87 to 93°]", "Br1": "1 V at 2.51 Å, 1 Sn at 2.99 Å (V–Br–Sn 85°) and 1 Tl at 3.80 Å", "Br2": "1 V at 2.52 Å, 1 Tl at 3.27 Å and 1 Sn at 3.28 Å", "Br3": "2 Sn at 2.76 and 2.92 Å (101° apart) and 2 Tl at 3.72 and 3.91 Å", "Br4": "1 V at 2.64 Å, 1 Sn at 2.81 Å (V–Br–Sn 87°) and 1 Tl at 3.39 Å"}, "shortest_distances_of_other_pairs_Å": {"Sn–V": 3.74}, "lowest_mixture_of_other_formulas": [{"formula": "SnBr2", "space_group": "Pnma", "share_of_atoms": 0.375, "formation_energy_eV_per_atom": -0.832, "structure_is_from": "the Materials Project"}, {"formula": "Tl2SnBr6", "space_group": "P2_1/c", "share_of_atoms": 0.375, "formation_energy_eV_per_atom": -0.897, "structure_is_from": "Alexandria"}, {"formula": "VBr2", "space_group": "P-3m1", "share_of_atoms": 0.25, "formation_energy_eV_per_atom": -1.209, "structure_is_from": "the Materials Project"}], "energy_above_that_mixture_meV_per_atom": 54}, "notes_on_the_results": {"notes": ["Another state ties with parallel spins, which are shown by convention.", "The lowest orders that were compared lie within 1 meV per magnetic atom of each other, so in this method the crystal would order only below about 10 K, if at all, unless other pairs of spins couple more strongly.", "The crystal's relaxation moved far from the starting structure.", "Through its 10 Br, Tl shares faces with 2 Sn and 2 V, edges with 2 Tl, and corners with 8 Sn. Through its 5 Br, Sn shares faces with 1 Tl and 1 V, an edge with 1 Sn, and corners with 4 Tl. Through its 6 Br, V shares faces with 2 Tl and 2 Sn.", "The formation energy is relative to hcp Tl, grey Sn, V's fitted energy and solid Br₂.", "The magnetic order is undecided, since the lowest states are too close to rank with confidence.", "The gap depends on the order: in r²SCAN+U+rVV10 and on the same k-points, another state, with opposed spins and no net moment, has a gap that is 0.12 eV wider.", "Occupations of the d shells' natural orbitals, out of 1 for each spin, with U = 1 eV on V: V, majority 0.99 × 2, 0.39, 0.25, 0.17 and minority 0.26, 0.21, 0.10, 0.06, 0.05.", "The electrons with a U may settle in several states, and this is the lowest that a search found in this cell.", "The band gap is indirect, from a point near k = (0, 0.13, 0.35) to the zone-boundary point k = (0, 0, 0.5). At their nearest, the two edges' k-points lie 0.18 Å⁻¹ apart. Both edges of the gap belong to the majority spin. The least direct gap within one spin lies at a point near k = (0.08, 0.03, 0.38). Here k is in the reciprocal axes of the conventional cell."]}, "run_times": {"relaxation_and_ground_state": ["The learned potential PET-OMat, first guess at the structure, which DFT may not use (12 atoms): 14 s on 4 vCPUs (Intel Xeon).", "Our DFT code, r²SCAN+U+rVV10 single point, 20 runs (spin-polarised): from 5 s (12 atoms, 24 k-points, light settings) to 29 s (24 atoms, 24 k-points, light settings) on 16 vCPUs, summing to 5.0 min.", "Our DFT code, r²SCAN+U+rVV10 single point, 5 runs (12 atoms, 18 k-points, light settings): from 14 s to 24 s (spin-polarised) on 4 vCPUs (Intel Xeon), summing to 1.7 min.", "Our DFT code, r²SCAN+U+rVV10 search for the lowest filling of the orbitals, 2 runs (12 atoms, spin-polarised, light settings): 43 s (12 k-points) and 2.9 min (8 k-points) on 4 vCPUs (Intel Xeon).", "Our DFT code, r²SCAN+U+rVV10 relaxation, 5 runs (spin-polarised): from 18 s (12 atoms, 120 k-points, 2 steps) to 87 s (24 atoms, 60 k-points, 2 steps) on 16 vCPUs, summing to 4.8 min.", "Our DFT code, r²SCAN+U+rVV10 single point with band energies, 4 runs (12 atoms, spin-polarised): from 15 s (18 k-points, bands at 18 k-points) to 35 s (120 k-points, bands at 60 k-points) on 16 vCPUs, summing to 98 s.", "Our DFT code, r²SCAN+U+rVV10+SOC single point with band energies (12 atoms, 18 k-points, bands at 18 k-points): 21 s on 16 vCPUs (AMD EPYC).", "Together these used 3.5 vCPU-hours."]}}